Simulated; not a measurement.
{"material": "amorphous Ge₁₉Se₈₁", "nominal_atomic_percent": {"Ge": 19.0, "Se": 81.0}, "how_its_cells_were_made": "A learned potential (a NEP) cooled 6 melts of about 100 atoms (starting temperature 1200 K) at 0.7 K/ps, under 0.3 GPa, and another, PET-MAD, annealed them. VASP, in r²SCAN+rVV10 without spin, then relaxed each glass's atoms and volume at 0 K. The melts were cooled under a load, which was chosen to bring six trial glasses near their measured densities. So fast a quench leaves more disorder than a real glass has, and the composition may really crystallise or unmix.", "cell": "Number 1 of 6. One cell's values scatter about the glass's.", "atoms_in_the_cell": {"Ge": 19, "Se": 81}, "structure": {"method": "A learned potential's quench, last relaxed in r²SCAN+rVV10 by our DFT code.", "cubic_cell_side_angstrom": 14.504, "positions_angstrom": {"Ge": [[4.77, 2.97, 0.39], [11.72, 11.5, 1.67], [4.91, 1.69, 9.91], [6.06, 3.47, 6.97], [3.37, 12.65, 4.01], [11.58, 12.47, 12.66], [1.39, 8.32, 12.67], [9.62, 13.74, 1.71], [6.09, 10.28, 9.57], [6.89, 13.28, 9.09], [8.74, 4.97, 5.11], [8.8, 8.32, 6.05], [2.9, 1.69, 12.8], [0.34, 5.79, 8.51], [12.91, 2.75, 8.8], [13.26, 0.27, 6.31], [13.26, 5.3, 0.8], [6.76, 9.8, 13.24], [1.39, 6.31, 5.34]], "Se": [[12.13, 3.41, 6.62], [10.52, 9.39, 7.24], [8.39, 0.4, 3.38], [9.21, 12.92, 12.81], [10.86, 4.71, 4.11], [13.18, 12.44, 5.93], [2.48, 9.59, 5.44], [13.95, 0.63, 8.56], [1.82, 4.71, 7.04], [9.97, 14.41, 9.28], [14.48, 4.08, 10.07], [8.24, 4.82, 11.84], [11.17, 1.3, 5.98], [12.27, 0.24, 12.49], [0.89, 1.01, 13.88], [4.84, 0.83, 13.85], [12.01, 7.14, 1.58], [9.03, 6.2, 7.1], [6.68, 4.72, 8.88], [6.59, 9.23, 6.15], [5.35, 2.56, 3.84], [4.95, 12.05, 8.42], [4.95, 1.43, 7.54], [13.84, 5.39, 12.99], [3.51, 3.01, 2.42], [0.12, 1.15, 4.57], [13.37, 10.14, 9.86], [6.25, 14.28, 2.62], [11.97, 13.83, 2.14], [9.15, 9.53, 13.06], [10.06, 4.7, 1.87], [0.9, 5.02, 1.74], [12.71, 10.06, 3.31], [8.13, 11.42, 9.94], [2.58, 7.02, 11.08], [4.45, 11.1, 0.81], [9.52, 8.24, 11.14], [13.59, 7.68, 12.62], [2.31, 7.93, 0.33], [5.99, 8.34, 8.22], [13.9, 8.62, 1.93], [7.27, 5.43, 13.92], [9.33, 11.39, 1.73], [3.29, 4.0, 13.34], [5.25, 9.19, 11.52], [11.79, 3.4, 0.97], [6.35, 11.97, 14.13], [2.25, 10.65, 3.33], [9.09, 8.06, 3.69], [10.19, 6.14, 11.89], [1.32, 10.73, 12.45], [0.0, 14.29, 12.04], [6.12, 8.37, 0.58], [12.69, 10.9, 14.08], [2.91, 14.17, 2.25], [11.45, 3.06, 10.64], [5.76, 12.61, 4.29], [10.96, 12.4, 5.17], [9.11, 0.33, 14.15], [2.14, 1.08, 5.71], [3.39, 7.51, 4.82], [4.92, 4.54, 5.18], [7.01, 3.63, 0.89], [2.68, 1.11, 10.52], [0.5, 11.45, 8.89], [11.62, 11.63, 10.41], [14.39, 8.01, 6.2], [2.37, 11.22, 10.48], [6.5, 0.23, 10.94], [9.39, 1.86, 10.47], [2.62, 12.48, 0.56], [1.41, 7.83, 9.2], [0.5, 4.56, 4.0], [4.4, 6.97, 14.28], [5.04, 4.0, 10.42], [9.74, 11.62, 7.04], [8.06, 2.82, 5.85], [2.42, 13.28, 6.12], [8.36, 14.42, 7.57], [12.91, 6.47, 7.29], [7.47, 6.35, 3.62]]}}, "density": {"method": "The volume that VASP's r²SCAN+rVV10 gave after the learned potential's quench.", "known_error": "It was about 4% under the measured density in 32 chalcogenide glasses and films.", "g_per_cm3": 4.23}, "thermal_conductivity": {"method": "Calculated by the harmonic theory of Allen and Feldman, in r²SCAN+rVV10 without spin, by our plane-wave PAW DFT code. That relaxed the cell's atoms again at its volume, to 0.003 eV/Å, and found its force constants by perturbation theory, at 300 eV and Γ. They were interpolated to 4×4×4 wavevectors, with the long-ranged forces of the Born charges. A mode's diffusivity sums its couplings to the others by the heat flux, and we gave that sum's delta function a Gaussian's standard deviation of 0.37 meV, which is four spacings of the lower half of the modes. The modes have Bose–Einstein statistics, and the structure is frozen at every temperature. Anharmonicity, the long free paths of sound waves, any electrons' heat and a film's interfaces are left out.", "known_error": "It usually reads low, and it failed its check on changes. For about 35 chalcogenide glasses and films at room temperature, it gave a median of about 0.75 of the measured value, and 0.6 to 1.15 for eight in ten. Most bulk selenides read about 0.7, as did Ge₂Sb₂Te₅, the best-measured film, while one laboratory's films and two Te-rich glasses mostly read high. It followed the changes among bulk Ge–Ga–Se glasses, but among like tellurides it did worse than assuming none. Other temperatures are unchecked, and many such glasses soften or crystallise below 600 K.", "at_300_k_w_per_m_k": 0.142, "along_x_y_and_z_at_300_k_w_per_m_k": [0.134, 0.152, 0.14], "by_temperature_w_per_m_k": {"100 K": 0.128, "150 K": 0.136, "200 K": 0.139, "250 K": 0.141, "300 K": 0.142, "400 K": 0.143, "500 K": 0.143, "600 K": 0.144}}, "dielectric_response": {"method": "Perturbation theory in r²SCAN+rVV10 by our DFT code, on one shifted k-point, with the ions' part from the harmonic modes at Γ. One soft mode can dominate that part in a cell.", "known_error": "These weren't checked against measurements, and defect levels in a quenched cell's gap can inflate them. In 99 chalcogenide cells the electronic constant was a median 6% above that of a method in VASP, and the static one 9%.", "electronic_dielectric_constant": 6.74, "static_dielectric_constant": 8.6, "mean_born_charges_e": {"Ge": 2.36, "Se": -0.55}}, "run_times": ["r²SCAN+rVV10 relaxation, perturbation theory with a field and Allen–Feldman sums in our DFT code (100 atoms): 930 s on 16 vCPUs (AMD EPYC)."]}